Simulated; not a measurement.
{"formula": "ZrNb3", "space_group": "Cmcm", "property": "relaxed structure and formation energy", "method": {"name": "r²SCAN", "program": "dft", "known_error": "On alloys and other crystals with few anions or none in our tests, it missed measured formation enthalpies by 0.05 eV per atom and volumes by 1.5% on average. Its competing phases and elements may have used any of our builds. Put on one zero, their energies agreed within 0.13 meV per atom in nine of ten, but about one magnetic run in fifty ended in another state."}, "notes": ["A learned potential took the relaxation's first steps, and DFT finished it. No distortion of lower symmetry was looked for, except any that an order of spins or orbitals brings, so the crystal may be unstable against one.", "The hull is built from a list of measured and predicted phases of these elements, in the same method. Most of those were relaxed by a learned potential and then loosely by DFT, which in a few left the potential's cell as it was.", "In our tests the cohesive energies of 22 transition metals missed by 0.4 eV per atom on average, and a compound carries its elements' errors in proportion.", "The states at the Fermi level are averaged over about 0.1 eV.", "A label such as Nb1 counts that element's sites, in the structure's order.", "The formation energy is relative to ω-Zr (lower in r²SCAN than its usual form) and bcc Nb.", "Our list of phases has no other structure of this formula, so none was compared."], "structure": {"cell": {"a": 6.856, "b": 9.624, "c": 4.658}, "sites": [["Zr", "4c", 0, 0.1166, 0.25], ["Nb", "4c", 0, 0.6287, 0.25], ["Nb", "8g", 0.2276, 0.3767, 0.25]], "relaxed_in": "r²SCAN", "before_relaxation": {"source": "a calculated one from the Alexandria database", "space_group": "Cmcm", "cell": {"a": 6.859, "b": 9.551, "c": 4.732}, "sites": [["Zr", "4c", 0, 0.1169, 0.25], ["Nb", "4c", 0, 0.6291, 0.25], ["Nb", "8g", 0.2281, 0.3768, 0.25]]}}, "values": {"formation_energy_eV_per_atom": 0.08, "energy_above_hull_meV_per_atom": 80, "cohesive_energy_eV_per_atom": 6.17, "band_gap_eV": 0.0, "states_at_fermi_level_per_eV_per_atom": 1.29, "unenhanced_sommerfeld_coefficient_mJ_per_K2_per_mol_of_atoms": 3.05, "density_g_per_cm3": 8.0, "volume_Å3_per_atom": 19.21, "magnetic_order": "none", "dimensions_of_bonding": 3, "is_polar": false, "nearest_neighbours_Å": {"Nb–Nb": 2.8, "Zr–Nb": 2.95}, "neighbours": {"Zr": "12 Nb (8 at 2.95 to 2.99 and 4 at 3.38 to 3.43 Å) and 2 Zr at 3.23 Å", "Nb1": "10 Nb (8 at 2.80 to 3.03 and 2 at 3.40 Å) and 4 Zr (2 at 3.38 and 2 at 3.43 Å)", "Nb2": "9 Nb at 2.80 to 3.39 Å and 4 Zr (1 at 2.95, 1 at 2.97 and 2 at 2.99 Å)"}, "lowest_mixture_of_other_formulas": [{"formula": "Nb", "share_of_atoms": 0.75}, {"formula": "Zr", "share_of_atoms": 0.25}], "energy_above_that_mixture_meV_per_atom": 80}, "measured": ["Measured on Nb0.75Zr0.25 (alloy, Im-3m): Sommerfeld coefficient 9.55 mJ/(K²·mol of atoms) (average of two published values).", "Measured on Nb0.75Zr0.25 (alloy, Im-3m): Sommerfeld coefficient 10.2 mJ/(K²·mol of atoms) (polycrystal, arc-melted, annealed at 1000 C).", "Measured on Nb0.75Zr0.25 (alloy, bcc, Im-3m): Sommerfeld coefficient 8.9 mJ/(K²·mol of atoms).", "Measured on Zr0.25Nb0.75 (alloy): band gap 0 eV (metallic, no gap)."], "notes_on_the_results": {"notes": ["The relaxed crystal is itself among the listed phases, one from Alexandria.", "No lower state came from starting with parallel or opposed spins."]}, "run_times": {"relaxation_and_ground_state": ["The learned potential PET-MAD, first guess at the structure, which DFT may not use (8 atoms): 12 s on 4 vCPUs (Intel Xeon).", "r²SCAN single point, 16 runs (8 atoms): from 6 s (200 k-points, light settings) to 20 s (200 k-points, spin-polarised, light settings) on 4 vCPUs, summing to 3.5 min.", "r²SCAN single point, 2 runs (16 atoms, 108 k-points, spin-polarised, light settings): 7 to 10 s each on 16 vCPUs (AMD EPYC).", "r²SCAN relaxation, 2 runs (8 atoms): 8 s (240 k-points, 6 steps) and 12 s (588 k-points, 7 steps) on 16 vCPUs (AMD EPYC).", "r²SCAN single point with band energies (8 atoms, 288 k-points, bands at 250 k-points): 6 s on 16 vCPUs (AMD EPYC).", "Together these used 26 vCPU-minutes."]}}